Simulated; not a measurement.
{"material": "amorphous SiO₂/largely crystalline HfO₂ with an oxide layer of 50% Yb and 50% Zr, at 3.6×10¹⁴ cations/cm²", "family": "thinner and thicker dipole layers between amorphous silica and largely crystalline hafnia", "design": {"dopant": "Zr", "codopant": "Yb", "share": 50, "cations": 4}, "added_cations_1e14_per_cm2": {"Yb": 1.81, "Zr": 1.81}, "method": "Learned potentials made this structure. NEP89 quenched the two films, and PET-MAD relaxed them, and then, with every mass set to 25 u, melted the middle of the stack at 5000 K, held it at 3200 K for 4.5 ps, cooled it to 1400 K in 9 ps and then to 100 K, and relaxed it. r²SCAN in VASP at 420 eV (PAW, Γ point, dipole correction) then relaxed it for up to 12 steps, towards 0.12 eV/Å. Atoms tagged 0 stayed where the potentials put them, and those tagged 2 moved as one body. A threshold shift is the vacuum step of a blank, which is the same stack with a layer of HfO₂, less this stack's. The learned potential is poor for open 4f shells, so it melted Lu in place of Yb, and only the DFT relaxation tells the two apart. There Yb is trivalent, with its 4f electrons held in the core, so their levels are left out of the gap. Our DFT code has no PAW file of Eu, Gd or Yb with 4f in the core, so VASP calculated these cells. The undoped ones are our DFT code's. The blank's layer has as many cations as this one. What HSE06 adds to the blank is taken from a blank with eight. No cell was tested for whether bonds still join the silica to the hafnia.", "check_against_measurements": "At this dose the method failed its check. With La, Al and Y, mean shifts from the blank were 0.165 V off, where predicting no shift gives 0.166, though the three came out in the measured order. From the stack with no layer, which wasn't the check's zero, they were 0.05 V off. The measured values were interpolated or scaled from other doses, and the other elements and quantities are unchecked at this one. No measured shift was compared for Yb. No measured shift was compared for Zr.", "limits": "There is no silicon channel, gate metal or fixed charge, and the layer was put at the interface by hand. The potentials have no explicit long-range electrostatics. PET-MAD's energies favour large dipoles more than r²SCAN's do, so it probably exaggerates differences between layers. The slab's free faces can set its gap. The melt's height is fixed by an assumed volume for each oxide, which the added thickness mostly repeats.", "note": "This is one small glass. Its step scatters from glass to glass by 0.6 to 1.2 V, depending on the layer, so only the mean of many is a prediction. A state's shares are of its weight inside VASP's PAW spheres, and another division would give other shares.", "zero_of_the_shifts": "The blank only adds HfO₂ to HfO₂, which should shift nothing, yet its vacuum step lies 0.21 ± 0.05 V from that of the stack with no layer, for an unknown cause. So the zero of these shifts is unsure by about that much, and those from the blank were mostly more negative than the measured ones. This layer's mean shift is negative from the blank and positive from the stack with no layer, so the calculation doesn't show which way it moves a threshold.", "threshold_shift_of_all_cells_V": {"mean": -0.121, "standard_error": 0.069, "cells": 128, "mean_from_the_stack_with_no_layer": 0.092}, "r2SCAN": {"vacuum_step_hafnia_less_silica_eV": -1.397, "slab_gap_eV": 4.202, "highest_filled_state_shares": {"Si": 0.0, "O": 0.93, "Hf": 0.04, "Yb": 0.02, "Zr": 0.01}, "lowest_empty_state_shares": {"Si": 0.0, "O": 0.12, "Hf": 0.87, "Yb": 0.0, "Zr": 0.0}, "threshold_shift_V": 0.051, "largest_force_left_eV_per_angstrom": 0.115, "dopants": {"Yb": {"effective_coordination_number": 5.41, "oxygen_bond_angstrom": 2.204, "share_of_its_oxygens_on_Si": 0.5, "share_of_its_oxygens_on_Hf": 0.6}, "Zr": {"effective_coordination_number": 4.85, "oxygen_bond_angstrom": 2.048, "share_of_its_oxygens_on_Si": 0.18, "share_of_its_oxygens_on_Hf": 0.73}}, "Si_O_Si_bridges": 44, "oxygens_on_one_Si": 8, "O_O_bonds": 0}, "structure_from_the_learned_potentials": {"cell_angstrom": [10.5, 10.5, 28.0], "elements": "Si O Si O O Si Si O Si O O O O Si O Si O O O O Si O Si O O Si Si Si O O O O Si O O Si O O O Si O O O Si O Si O O O O O O O Si Si O O O O O O O Si Si Si O Si O O Si O O Hf Hf Hf Hf Hf O O O Hf Hf O Hf Hf O O O O O O Hf O O O O O O Hf Hf O Hf O O O O O O Hf O O O Hf O Hf O Hf Hf O O O O O Hf O Hf O O O O O Hf Hf O Hf Hf O O O O O O O O O O Yb O O O Yb O Zr Zr O", "tags": "11110010100100000000010111100001010100101010001010110011000111111111001122212222211122112112121211111212111212122212112122121212122112212111212211111111111", "positions_angstrom": [[7.029, 4.753, 9.121], [8.154, 2.563, 12.38], [0.067, 2.429, 15.834], [9.376, 4.263, 18.743], [0.617, 8.298, 5.796], [5.634, 7.336, 8.476], [5.375, 4.297, 11.532], [6.863, 6.361, 8.926], [10.149, 9.174, 12.13], [8.092, 10.269, 7.872], [0.619, 5.64, 5.932], [5.005, 8.005, 9.802], [3.835, 1.949, 5.306], [0.667, 4.243, 6.762], [4.625, 6.351, 7.65], [8.202, 0.136, 6.278], [4.425, 3.103, 7.547], [7.179, 9.641, 5.466], [0.771, 4.534, 8.36], [8.822, 2.155, 8.506], [4.677, 1.736, 8.386], [5.679, 4.283, 9.914], [8.435, 2.931, 7.14], [2.5, 8.776, 9.476], [6.793, 4.811, 12.234], [2.865, 6.138, 11.538], [3.158, 1.065, 10.823], [1.352, 7.004, 6.392], [7.817, 1.752, 6.155], [5.42, 7.312, 5.304], [9.778, 3.491, 6.44], [0.125, 9.341, 10.569], [3.579, 0.453, 5.949], [9.853, 7.595, 12.36], [2.006, 3.444, 6.329], [3.727, 8.683, 10.525], [9.753, 10.49, 5.797], [1.272, 7.04, 8.025], [3.246, 7.706, 11.722], [5.799, 8.831, 5.87], [3.997, 10.17, 11.099], [2.869, 7.014, 5.843], [10.187, 2.712, 14.32], [7.788, 0.97, 8.921], [6.238, 1.427, 8.71], [0.658, 9.84, 6.294], [8.237, 4.299, 10.142], [2.009, 0.063, 5.739], [10.49, 6.232, 10.228], [0.725, 9.852, 7.903], [8.016, 0.722, 10.464], [8.848, 10.161, 12.507], [3.978, 0.544, 7.527], [3.627, 3.347, 6.151], [10.45, 6.173, 11.854], [1.82, 0.702, 9.96], [5.976, 8.555, 7.464], [4.214, 4.76, 5.552], [7.401, 4.099, 7.662], [1.478, 5.891, 12.37], [0.636, 9.645, 13.354], [3.992, 1.984, 9.813], [8.206, 4.188, 11.76], [1.148, 5.893, 9.155], [8.923, 1.134, 11.723], [2.803, 1.752, 12.237], [1.236, 9.794, 9.442], [9.485, 4.962, 12.347], [4.566, 9.791, 5.388], [4.319, 6.324, 6.048], [10.431, 1.557, 11.708], [2.534, 5.763, 9.982], [6.863, 4.354, 21.164], [9.45, 2.6, 22.262], [4.2, 9.603, 22.255], [2.927, 4.466, 16.746], [9.452, 9.6, 22.26], [8.304, 0.854, 22.688], [5.454, 6.101, 20.679], [2.732, 6.103, 20.875], [1.616, 4.354, 21.166], [5.243, 6.124, 18.531], [4.134, 4.368, 18.472], [0.108, 2.678, 18.622], [9.45, 6.099, 22.262], [5.494, 4.356, 22.639], [9.401, 0.934, 18.848], [1.403, 4.285, 19.08], [0.244, 7.856, 22.628], [3.835, 9.407, 16.864], [6.583, 7.839, 18.984], [1.617, 7.854, 21.159], [9.036, 6.43, 17.575], [8.302, 4.354, 22.69], [1.281, 9.289, 16.86], [0.243, 4.349, 22.636], [6.593, 9.673, 17.05], [1.446, 0.912, 18.712], [2.656, 7.778, 17.407], [2.784, 0.642, 16.786], [4.105, 0.762, 18.571], [6.866, 7.848, 21.16], [3.935, 6.306, 16.837], [2.729, 2.606, 20.879], [6.583, 0.785, 19.071], [5.064, 2.9, 12.184], [3.357, 4.115, 14.845], [0.205, 2.596, 20.68], [5.148, 2.547, 18.487], [7.984, 6.099, 20.868], [1.116, 3.292, 16.729], [5.451, 2.612, 20.679], [6.867, 0.853, 21.161], [2.729, 9.604, 20.867], [0.196, 9.78, 18.56], [5.493, 0.855, 22.627], [7.887, 0.78, 17.462], [5.218, 9.558, 18.539], [8.303, 7.846, 22.688], [6.777, 2.568, 17.239], [7.979, 2.605, 20.874], [3.053, 7.857, 22.686], [9.136, 9.39, 17.389], [4.2, 2.605, 22.265], [1.127, 7.849, 18.999], [1.614, 0.853, 21.161], [8.448, 8.079, 15.163], [3.053, 0.852, 22.686], [1.448, 6.077, 17.022], [0.202, 9.604, 20.675], [5.494, 7.854, 22.632], [7.82, 2.491, 14.568], [7.848, 4.5, 17.349], [3.053, 4.357, 22.696], [4.202, 6.104, 22.264], [0.176, 5.917, 18.571], [5.452, 9.599, 20.672], [9.317, 2.522, 16.892], [7.955, 4.226, 15.373], [6.593, 4.443, 19.03], [0.209, 6.099, 20.682], [3.022, 1.023, 14.786], [0.243, 0.848, 22.634], [7.976, 9.601, 20.878], [0.702, 0.933, 15.824], [3.978, 7.837, 18.914], [9.854, 9.576, 15.262], [3.735, 2.491, 16.92], [8.383, 0.711, 15.389], [6.555, 6.064, 16.968], [1.154, 1.23, 13.425], [4.167, 5.301, 11.94], [4.153, 2.521, 13.968], [7.671, 7.832, 16.873], [5.945, 2.095, 14.598]]}, "structure_after_r2SCAN": {"cell_angstrom": [10.5, 10.5, 28.0], "elements": "Si O Si O O Si Si O Si O O O O Si O Si O O O O Si O Si O O Si Si Si O O O O Si O O Si O O O Si O O O Si O Si O O O O O O O Si Si O O O O O O O Si Si Si O Si O O Si O O Hf Hf Hf Hf Hf O O O Hf Hf O Hf Hf O O O O O O Hf O O O O O O Hf Hf O Hf O O O O O O Hf O O O Hf O Hf O Hf Hf O O O O O Hf O Hf O O O O O Hf Hf O Hf Hf O O O O O O O O O O Yb O O O Yb O Zr Zr O", "tags": "11110010100100000000010111100001010100101010001010110011000111111111001122212222211122112112121211111212111212122212112122121212122112212111212211111111111", "positions_angstrom": [[7.023, 4.745, 9.14], [8.208, 2.467, 12.408], [0.163, 2.06, 15.833], [9.505, 3.833, 18.718], [0.617, 8.298, 5.796], [5.634, 7.336, 8.476], [5.374, 4.241, 11.569], [6.863, 6.361, 8.926], [10.102, 9.068, 12.078], [8.092, 10.269, 7.872], [0.619, 5.64, 5.932], [5.012, 7.982, 9.807], [3.835, 1.949, 5.306], [0.667, 4.243, 6.762], [4.625, 6.351, 7.65], [8.202, 0.136, 6.278], [4.425, 3.103, 7.547], [7.179, 9.641, 5.466], [0.771, 4.534, 8.36], [8.822, 2.155, 8.506], [4.677, 1.736, 8.386], [5.668, 4.287, 9.944], [8.435, 2.931, 7.14], [2.5, 8.729, 9.488], [6.79, 4.74, 12.284], [2.861, 6.086, 11.557], [3.171, 1.009, 10.807], [1.352, 7.004, 6.392], [7.817, 1.752, 6.155], [5.42, 7.312, 5.304], [9.778, 3.491, 6.44], [0.102, 9.251, 10.529], [3.579, 0.453, 5.949], [9.778, 7.499, 12.321], [2.006, 3.444, 6.329], [3.732, 8.634, 10.534], [9.753, 10.49, 5.797], [1.272, 7.04, 8.025], [3.265, 7.651, 11.734], [5.799, 8.831, 5.87], [4.019, 10.126, 11.079], [2.869, 7.014, 5.843], [10.248, 2.354, 14.328], [7.788, 0.97, 8.921], [6.238, 1.427, 8.71], [0.658, 9.84, 6.294], [8.204, 4.247, 10.18], [2.009, 0.063, 5.739], [10.484, 6.178, 10.231], [0.725, 9.852, 7.903], [8.036, 0.703, 10.452], [8.829, 10.075, 12.459], [3.978, 0.544, 7.527], [3.627, 3.347, 6.151], [10.429, 6.091, 11.852], [1.82, 0.64, 9.981], [5.976, 8.555, 7.464], [4.214, 4.76, 5.552], [7.401, 4.099, 7.662], [1.462, 5.856, 12.383], [0.628, 9.455, 13.3], [3.977, 1.96, 9.809], [8.193, 4.099, 11.805], [1.151, 5.885, 9.155], [8.955, 1.06, 11.712], [2.845, 1.643, 12.252], [1.232, 9.741, 9.436], [9.494, 4.865, 12.361], [4.566, 9.791, 5.388], [4.319, 6.324, 6.048], [10.484, 1.404, 11.719], [2.53, 5.749, 9.994], [6.966, 3.914, 21.108], [9.553, 2.16, 22.206], [4.302, 9.163, 22.199], [3.039, 4.061, 16.75], [9.555, 9.16, 22.204], [8.406, 0.414, 22.632], [5.556, 5.661, 20.623], [2.835, 5.662, 20.818], [1.719, 3.914, 21.11], [5.35, 5.704, 18.49], [4.272, 3.944, 18.431], [0.225, 2.252, 18.591], [9.552, 5.659, 22.205], [5.597, 3.916, 22.582], [9.533, 0.514, 18.792], [1.522, 3.854, 19.04], [0.346, 7.415, 22.572], [3.921, 8.993, 16.831], [6.695, 7.411, 18.947], [1.719, 7.414, 21.102], [9.15, 5.98, 17.552], [8.405, 3.914, 22.634], [1.354, 8.865, 16.806], [0.346, 3.909, 22.58], [6.701, 9.238, 17.015], [1.566, 0.484, 18.666], [2.767, 7.359, 17.369], [2.909, 0.246, 16.732], [4.234, 0.335, 18.505], [6.968, 7.408, 21.104], [4.044, 5.892, 16.825], [2.832, 2.165, 20.822], [6.694, 0.348, 19.031], [5.107, 2.81, 12.184], [3.479, 3.739, 14.859], [0.308, 2.156, 20.624], [5.275, 2.119, 18.434], [8.087, 5.659, 20.812], [1.213, 2.923, 16.709], [5.553, 2.171, 20.623], [6.969, 0.413, 21.104], [2.832, 9.164, 20.811], [0.316, 9.36, 18.527], [5.595, 0.415, 22.571], [8.0, 0.33, 17.44], [5.322, 9.131, 18.492], [8.406, 7.406, 22.632], [6.89, 2.114, 17.175], [8.081, 2.165, 20.817], [3.156, 7.417, 22.629], [9.232, 8.958, 17.408], [4.303, 2.165, 22.208], [1.252, 7.424, 18.954], [1.716, 0.413, 21.104], [8.639, 7.668, 15.166], [3.156, 0.412, 22.63], [1.574, 5.646, 17.015], [0.304, 9.164, 20.618], [5.596, 7.414, 22.575], [7.939, 2.095, 14.613], [7.968, 4.094, 17.345], [3.155, 3.916, 22.639], [4.304, 5.664, 22.208], [0.294, 5.48, 18.534], [5.555, 9.159, 20.616], [9.41, 2.127, 16.878], [8.022, 3.836, 15.373], [6.71, 3.99, 18.986], [0.311, 5.658, 20.625], [3.12, 0.66, 14.741], [0.346, 0.408, 22.578], [8.078, 9.16, 20.822], [0.827, 0.575, 15.807], [4.091, 7.418, 18.869], [10.033, 9.178, 15.284], [3.838, 2.08, 16.902], [8.526, 0.286, 15.409], [6.67, 5.642, 16.956], [1.232, 0.987, 13.403], [4.139, 5.216, 11.973], [4.279, 2.186, 13.931], [7.795, 7.401, 16.846], [6.084, 1.672, 14.472]]}, "run_times": ["melt and quench of 2 cells with the learned potential PET-MAD, 64 runs (155 atoms): 2,494 to 3,785 s each on 4 vCPUs (AMD EPYC, Intel Xeon).", "r²SCAN relaxation in VASP, 128 runs (155 atoms): 905 to 5,719 s each on 16 vCPUs (AMD EPYC, Intel Xeon).", "HSE06 single point in VASP, 4 runs (155 atoms): 1,157 to 1,692 s each on 16 vCPUs (AMD EPYC, Intel Xeon)."]}